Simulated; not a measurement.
{"formula": "La2SnTe4", "space_group": "C2/m", "property": "orbital make-up of the electronic states", "method": {"name": "r²SCAN+rVV10, with Löwdin's projections of the states", "program": "our DFT code", "known_error": "In our tests on 61 crystals, our DFT code and VASP agreed within 0.05 eV on a centre and 1 point on a share nine times in ten, but another choice of orbitals often changes a share by 10 to 60% of itself, and typically moves a centre by 0.1 eV, or by 0.3 for an early metal's d and 0.7 for a metal's p."}, "notes": ["Our DFT code projects the states on free atoms' orbitals, made orthogonal by Löwdin's method, and our own script averages over energy, so counts and shares are approximate.", "A shell's centre is the mean energy of the middle 80% of its filled states, over all its element's atoms, and its marks are the means around their 10% and 90% points. Its count includes its share of the bonds, so a formally empty shell has one too.", "Energies are from the valence-band top, and states are counted down to −12 eV, or −17 for La 5d, Sn 5s, Sn 5p, Te 5s and Te 5p. A shell may have gaps between its marks, so its centre is a mean and needn't be a level. Weight in a distant band can pull a mark far out, and the centre too.", "The shares of the highest filled and the lowest empty state are means over any states that are degenerate with them. Those within 0.3 eV can differ, since a flatter band nearby can outweigh that state.", "The rest of the states lies in shells that aren't named, such as most elements' outer s, or in no orbital, as between the atoms. Most metals' empty p shells aren't projected on, so their neighbours' counts and shares take in part of that weight.", "The d shell of La is wide enough to take in part of the neighbours' states, so its weight in the filled states can be too high.", "The f shell of La is empty in the free atom, so its count is mixed in from other states, and its weight in the filled states depends much on the projection.", "r²SCAN puts the empty f levels of La too low, so their share of the lowest empty states can be too high.", "These states are calculated without spin–orbit coupling, which would split Sn 5p and Te 5p.", "The remaining notes are on the crystal's structure and ground state.", "Without spin–orbit coupling, a narrow gap in r²SCAN+rVV10 of a compound of Sb, Te, Hg or Tl can be too wide as well as too narrow."], "structure": {"cell": {"a": 16.287, "b": 4.597, "c": 8.131, "beta": 117.43}, "sites": [["La", "4i", 0.2724, 0, 0.2823], ["Sn", "2a", 0, 0, 0], ["Te", "4i", 0.1181, 0, 0.4348], ["Te", "4i", 0.3646, 0, 0.0074]], "relaxed_in": "r²SCAN+rVV10", "starting_structure": "a calculated one from the Alexandria database"}, "values": {"filled_shells": {"La 5d": {"electrons_per_atom": 1.8, "centre_eV": null, "lower_mark_eV": null, "upper_mark_eV": -1.0}, "La 4f": {"electrons_per_atom": 0.2, "centre_eV": -1.28, "lower_mark_eV": -3.8, "upper_mark_eV": -0.5}, "Sn 5s": {"electrons_per_atom": 1.9, "centre_eV": -5.68, "lower_mark_eV": -8.9, "upper_mark_eV": -0.5}, "Sn 5p": {"electrons_per_atom": 1.8, "centre_eV": null, "lower_mark_eV": null, "upper_mark_eV": -2.0}, "Te 5s": {"electrons_per_atom": 1.7, "centre_eV": -10.45, "lower_mark_eV": -11.0, "upper_mark_eV": -9.2}, "Te 5p": {"electrons_per_atom": 4.5, "centre_eV": -1.92, "lower_mark_eV": -3.4, "upper_mark_eV": -0.8}}, "shares_within_0.3_eV_of_the_valence_band_top_percent": {"Te 5p": 63, "Sn 5s": 19, "La 5d": 8, "La 4f": 5, "Te 5s": 1, "Sn 5p": 1, "the rest": 3}, "shares_within_0.3_eV_of_the_conduction_band_bottom_percent": {"La 5d": 61, "Sn 5p": 19, "Te 5p": 9, "La 4f": 5, "Te 5s": 2, "the rest": 4}, "shares_of_the_highest_filled_state_percent": {"Te 5p": 61, "Sn 5s": 23, "La 5d": 9, "La 4f": 3, "the rest": 3}, "shares_of_the_lowest_empty_state_percent": {"La 5d": 68, "Sn 5p": 21, "Te 5p": 3, "La 4f": 2, "Te 5s": 2, "the rest": 3}}, "ground_state": {"method": "r²SCAN+rVV10", "program": "our DFT code", "energy_above_hull_meV_per_atom": 126, "magnetic_order": "none"}, "notes_on_the_results": {"notes": ["Part of La 5d lies far down, among the s bands, which pull its lower mark down to −8.9 eV, and can pull its centre too, which comes out at −2.60 eV, so neither is given as a value.", "Part of Sn 5p lies far down, among the s bands, which pull its lower mark down to −9.9 eV, and can pull its centre too, which comes out at −3.65 eV, so neither is given as a value."]}, "run_times": {"this_property": ["Our DFT code, r²SCAN+rVV10 single point with density of states (7 atoms, 196 k-points, 1,352-point k-mesh for the density of states): 31 s on 16 vCPUs (AMD EPYC)."]}}